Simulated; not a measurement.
{"material": "amorphous Si₈₅Ge₉Al₆ oxide", "family": "silicate glasses and oxynitrides", "design": {"base": "Si", "second": "Ge", "second_percent": 9, "third": "Al", "third_percent": 6, "fourth": null, "fourth_percent": 0, "nitrogen": 0}, "nominal_atomic_percent": {"Al": 2.02, "Ge": 3.03, "O": 66.33, "Si": 28.62}, "method": "One cell of this glass, which learned potentials quenched from the melt and DFT then relaxed. One cell's values scatter about the glass's. Springs kept the hot anions from pairing. So fast a quench leaves more disorder than a real glass has, and the composition may really crystallise or unmix. VASP then calculated the cells in r²SCAN+rVV10 at one k-point, without spin. A cell counts as relaxed if no force is over 0.15 eV/Å. A learned potential proposes how the ions follow a strain or a field, and directions in which it slides are pinned. That can leave one cell's modulus a fifth too high. The moduli are Voigt's averages, an upper bound. Neighbours are counted within 1.32 times the cation's usual distance to its three nearest anions, and their means are over the cations. The mean bond length averages each kind of bond's median. The formation energy is from the elements' crystals and molecules, whose runs had their own cutoff and k-meshes, with no correction. The electrons' responses are plain r²SCAN's. The spectrum is of independent electrons on a finer mesh, with the empty bands raised by HSE06's shift. Tauc's line is fitted where α is 30,000 to 100,000 per cm, and no gap is given where it ends well below the cells' lowest transitions. The index is at 633 nm, from ε∞ in a finite field, with that spectrum's dispersion.", "check_against_measurements": {"summary": "Against measurements on dense films and bulk glasses of oxides and oxynitrides, this method's mean error, and its root-mean-square error in a change, were: density 1% low and 5% (45 cases); Young's modulus 18% low and 21% (29 cases); index 1% high and 3% (34 cases); dielectric constant κ 3% low and 37% (76 cases); Tauc gap 13% low and 23% (31 cases, and 1 with no value). Over amorphous materials of all sorts, they were 1% high and 2% for 50 bond lengths, and 1% high and 13% for 53 coordination numbers. No formation energy or thermal conductivity was compared.", "properties": {"density": {"bar": "met", "least_change_taken_as_resolved": "12%"}, "Young's modulus": {"bar": "missed, with an error in a change of 21% (23% among films), against a bar of 11% and 64% for predicting no change", "least_change_taken_as_resolved": "26%"}, "refractive index": {"bar": "missed, with an error in a change of 4.1% among films, against a bar of 3.5% and 19% for predicting no change", "least_change_taken_as_resolved": "7%"}, "dielectric constant κ": {"bar": "missed, with an error in a change of 37% (45% among films), against a bar of 15% and 90% for predicting no change", "least_change_taken_as_resolved": "57%"}, "Tauc gap": {"bar": "missed, with an error in a change of 23%, against a bar of 9% and 39% for predicting no change", "least_change_taken_as_resolved": "26%"}, "mean bond length": {"bar": "missed, with an error in a change of 2.7% among films, against a bar of 2% and 22% for predicting no change", "least_change_taken_as_resolved": "4%"}, "mean coordination number": {"bar": "missed, with an error in a change of 13% (15% among films), against a bar of 10% and 69% for predicting no change", "least_change_taken_as_resolved": "17%"}}}, "atoms_in_the_cell": {"Al": 2, "Ge": 3, "O": 67, "Si": 29}, "density_g_per_cm3": 2.434, "youngs_modulus_gpa": 56.048, "mean_coordination": 3.971, "mean_bond_length_angstrom": 1.639, "formation_energy_ev_per_atom": -2.862, "static_dielectric_constant": 4.178, "refractive_index": 1.494, "tauc_gap_ev": 6.379, "bulk_modulus_gpa": 27.848, "shear_modulus_gpa": 24.064, "electronic_dielectric_constant": 2.207, "hse06_gap_between_levels_at_gamma_ev": 5.58, "failures": [], "structure_from_the_learned_potential": {"cubic_cell_side_angstrom": 11.367, "positions_angstrom": {"Al": [[10.987, 8.993, 3.483], [2.528, 2.463, 5.207]], "Ge": [[8.069, 5.7, 1.408], [1.205, 4.393, 0.297], [4.064, 4.006, 7.076]], "O": [[10.656, 5.572, 4.759], [5.271, 3.544, 3.099], [4.261, 1.596, 1.554], [0.922, 7.366, 8.616], [6.01, 11.314, 11.034], [8.524, 4.915, 11.216], [9.97, 6.572, 9.574], [3.191, 9.017, 4.385], [2.74, 3.839, 11.102], [4.524, 10.116, 6.336], [8.85, 2.826, 7.439], [2.732, 8.061, 2.105], [7.34, 1.917, 5.521], [1.015, 9.992, 3.101], [2.247, 8.818, 6.874], [0.822, 3.468, 1.704], [6.677, 9.653, 7.721], [8.262, 6.837, 4.765], [1.587, 6.1, 0.995], [3.846, 5.615, 2.327], [8.823, 5.041, 2.859], [3.153, 3.999, 5.64], [8.651, 0.011, 11.266], [9.894, 2.401, 5.08], [3.433, 6.921, 8.04], [4.955, 2.933, 9.826], [4.901, 2.459, 7.181], [4.503, 5.526, 9.979], [8.649, 0.571, 3.72], [8.341, 7.424, 1.329], [9.165, 0.187, 8.093], [2.169, 11.048, 5.655], [5.803, 5.967, 4.102], [1.675, 1.016, 1.257], [11.314, 4.401, 10.422], [11.205, 1.468, 3.114], [10.85, 11.301, 5.139], [6.355, 5.376, 1.548], [10.93, 0.068, 10.023], [5.267, 5.234, 7.414], [10.502, 5.982, 0.75], [0.204, 8.111, 10.966], [11.363, 7.774, 2.298], [9.307, 9.259, 3.095], [7.397, 9.254, 10.185], [6.001, 1.034, 3.457], [3.407, 10.594, 2.263], [0.048, 8.085, 4.912], [0.362, 11.138, 7.569], [6.768, 8.271, 3.245], [10.557, 1.723, 0.664], [6.888, 10.669, 5.276], [6.105, 8.101, 5.724], [4.546, 0.523, 8.886], [6.928, 1.541, 8.661], [7.324, 9.844, 1.412], [1.422, 6.339, 6.291], [1.661, 6.154, 3.731], [2.976, 4.001, 8.481], [3.476, 1.78, 3.993], [4.819, 9.43, 9.666], [1.126, 1.887, 5.978], [3.369, 11.21, 11.097], [10.357, 9.176, 8.798], [9.225, 2.113, 9.863], [8.334, 4.411, 5.39], [6.033, 7.326, 8.819]], "Si": [[8.518, 1.651, 8.484], [7.35, 10.445, 11.31], [8.579, 2.908, 5.856], [9.995, 5.389, 10.695], [6.256, 8.9, 9.088], [10.534, 10.789, 8.586], [10.114, 1.062, 4.218], [11.012, 7.844, 9.441], [0.575, 6.58, 4.91], [2.525, 6.506, 2.434], [3.052, 9.721, 5.826], [7.195, 0.677, 4.474], [3.792, 4.066, 9.894], [8.026, 8.709, 2.316], [4.661, 10.953, 10.193], [6.715, 7.265, 4.492], [0.759, 0.316, 6.105], [0.409, 1.877, 1.689], [5.336, 5.123, 2.786], [2.002, 7.334, 7.426], [0.185, 7.18, 0.904], [9.85, 0.971, 10.827], [2.51, 9.455, 2.968], [4.762, 2.002, 3.049], [4.819, 6.305, 8.575], [6.065, 9.65, 6.223], [9.074, 5.477, 4.418], [5.361, 1.884, 8.632], [3.178, 0.432, 1.222]]}}, "structure_relaxed_by_dft": {"cubic_cell_side_angstrom": 11.376, "positions_angstrom": {"Al": [[10.993, 8.997, 3.49], [2.532, 2.467, 5.202]], "Ge": [[8.082, 5.705, 1.408], [1.2, 4.398, 0.3], [4.073, 4.012, 7.076]], "O": [[10.672, 5.584, 4.759], [5.269, 3.549, 3.112], [4.263, 1.604, 1.554], [0.931, 7.379, 8.627], [6.007, 11.319, 11.043], [8.531, 4.927, 11.222], [9.986, 6.585, 9.583], [3.184, 9.023, 4.384], [2.737, 3.85, 11.109], [4.531, 10.119, 6.33], [8.838, 2.837, 7.449], [2.732, 8.073, 2.102], [7.343, 1.915, 5.525], [1.008, 9.998, 3.097], [2.26, 8.821, 6.882], [0.823, 3.475, 1.716], [6.678, 9.665, 7.732], [8.273, 6.836, 4.748], [1.585, 6.105, 1.007], [3.851, 5.624, 2.333], [8.852, 5.035, 2.849], [3.164, 4.0, 5.633], [8.655, 0.017, 11.275], [9.899, 2.386, 5.1], [3.445, 6.923, 8.051], [4.948, 2.922, 9.832], [4.905, 2.459, 7.185], [4.515, 5.52, 9.981], [8.653, 0.566, 3.726], [8.356, 7.433, 1.336], [9.173, 0.196, 8.1], [2.172, 11.055, 5.66], [5.802, 5.974, 4.117], [1.674, 1.024, 1.27], [11.318, 4.399, 10.43], [11.204, 1.465, 3.116], [10.865, 11.305, 5.141], [6.367, 5.388, 1.569], [10.935, 0.086, 10.03], [5.278, 5.242, 7.411], [10.515, 5.988, 0.746], [0.208, 8.117, 10.981], [11.367, 7.776, 2.309], [9.315, 9.263, 3.105], [7.403, 9.268, 10.198], [6.005, 1.034, 3.457], [3.408, 10.609, 2.269], [0.059, 8.097, 4.919], [0.362, 11.151, 7.572], [6.771, 8.275, 3.246], [10.566, 1.738, 0.664], [6.893, 10.677, 5.279], [6.127, 8.107, 5.735], [4.54, 0.515, 8.889], [6.926, 1.524, 8.662], [7.335, 9.856, 1.417], [1.433, 6.345, 6.299], [1.67, 6.167, 3.737], [2.98, 4.008, 8.479], [3.478, 1.774, 3.994], [4.822, 9.434, 9.676], [1.133, 1.891, 5.981], [3.368, 11.218, 11.114], [10.375, 9.195, 8.812], [9.218, 2.124, 9.876], [8.349, 4.409, 5.38], [6.047, 7.331, 8.829]], "Si": [[8.515, 1.657, 8.494], [7.355, 10.459, 11.324], [8.582, 2.909, 5.862], [10.002, 5.395, 10.698], [6.263, 8.906, 9.1], [10.546, 10.807, 8.594], [10.121, 1.055, 4.225], [11.028, 7.857, 9.451], [0.584, 6.587, 4.919], [2.531, 6.516, 2.436], [3.055, 9.726, 5.829], [7.197, 0.675, 4.477], [3.792, 4.064, 9.899], [8.032, 8.717, 2.32], [4.655, 10.958, 10.201], [6.724, 7.268, 4.495], [0.764, 0.319, 6.108], [0.403, 1.885, 1.696], [5.339, 5.129, 2.798], [2.014, 7.338, 7.439], [0.185, 7.188, 0.914], [9.852, 0.985, 10.839], [2.508, 9.466, 2.966], [4.767, 2.006, 3.051], [4.835, 6.306, 8.582], [6.074, 9.657, 6.229], [9.092, 5.476, 4.41], [5.359, 1.876, 8.637], [3.177, 0.44, 1.228]]}}, "run_times": ["melt and quench on the learned potential PET-MAD-S 1.6 (with VASP's single points, to correct its pressure), 6 runs (98 to 101 atoms): 5,626 to 8,913 s each on 4 vCPUs (AMD EPYC).", "r²SCAN+rVV10 relaxation in VASP, 6 runs (98 to 101 atoms): 393 to 1,511 s each on 16 vCPUs (AMD EPYC, Intel Xeon).", "r²SCAN response to a field in VASP, 4 runs (98 to 101 atoms): 1,288 to 2,755 s each on 16 vCPUs (AMD EPYC).", "r²SCAN+rVV10 force constants in VASP, 4 runs (98 to 101 atoms): 992 to 1,789 s each on 16 vCPUs (AMD EPYC, Intel Xeon).", "r²SCAN+rVV10 elastic constants in VASP, 6 runs (98 to 101 atoms): 1,671 to 3,699 s each on 16 vCPUs (AMD EPYC, Intel Xeon).", "HSE06 levels in VASP, 4 runs (98 to 101 atoms): 184 to 210 s each on 16 vCPUs (AMD EPYC).", "r²SCAN optical spectrum in VASP, 4 runs (98 to 101 atoms): 548 to 1,084 s each on 16 vCPUs (AMD EPYC).", "r²SCAN response to a field in VASP (again, by damped steps, as the Born charges had missed their sum rule), 2 runs (101 atoms): 2,436 to 3,409 s each on 16 vCPUs (AMD EPYC)."]}